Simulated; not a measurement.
{"formula": "BaGe(PO4)2", "space_group": "C2/m", "property": "point defect", "of": {"defect": "Ba vacancy"}, "method": {"name": "HSE06 supercell at one k-point, with the atoms held where r²SCAN left them after a search in PBEsol, and corrected for its size", "program": "VASP 6.6.1, with our DFT code for the band gap and the permittivities, and pydefect 0.10.1 for the correction", "known_error": "This sort of defect wasn't checked systematically, but donors' levels deeper than 0.1 eV were 0.3 eV from measured ones on average, and anion vacancies' 0.5 eV; it binds localised holes less deeply than our study in r²SCAN, by up to 2 eV in the widest gaps."}, "notes": ["Charges from +2 to −2 were calculated, in a supercell of 96 atoms whose images lie 10.6 Å apart. There, at one mean-value k-point, away from Γ, VASP relaxed 32 defect structures with PBEsol, and then, with r²SCAN, the best at each charge that the defect held. A relaxation stops, often at its first step in the second functional, once it is predicted to gain under 4 meV more in the first or 8 meV in the second, and that gain is counted. One that runs out of steps may have up to 50 meV left. The size correction (after Kumagai and Oba) uses a static permittivity of 7.1 to 10.5 by axis.", "The remaining notes are on the crystal's structure and ground state.", "The gap in r²SCAN is typically 20 to 30% too narrow, by our tests."], "caution": "Some of these results are doubtful; see the notes after them.", "values": {"stable_charges": null, "transition_levels": null}, "structure": {"cell": {"a": 7.978, "b": 5.091, "c": 7.735, "beta": 95.07}, "sites": [["Ba", "2a", 0, 0, 0], ["Ge", "2c", 0, 0, 0.5], ["P", "4i", 0.3694, 0, 0.696], ["O", "4i", 0.2291, 0, 0.5493], ["O", "4i", 0.3174, 0, 0.8794], ["O", "8j", 0.0189, 0.253, 0.3244]], "relaxed_in": "r²SCAN", "starting_structure": "a measured one from the Crystallography Open Database"}, "ground_state": {"method": "r²SCAN", "program": "our DFT code", "energy_above_hull_meV_per_atom": 0, "magnetic_order": "none"}, "notes_on_the_results": {"notes": ["VASP then ran HSE06 on five of the defect's structures and on the perfect cell, with the atoms held. Those are the states that were stable in r²SCAN or might become so, and the hybrid hasn't tested any other charge. The valence-band top is the perfect cell's highest level, moved by r²SCAN's step from its k-point to the true top, and the gap of 6.5 eV is HSE06's by our DFT code.", "Its levels in HSE06 aren't settled, since not every run finished soundly.", "Counting from the valence-band top, the study from r²SCAN's energies, in the same gap, has (+2/−1) unsettled at 0.46 eV; (−1/−2) at 1.87 eV. That study's energy at a charge of −1 isn't plain r²SCAN's, whose self-interaction tends to spread a carrier. The trapped hole's energy is taken from its orbital, as calculated in the same structure without that carrier. Not all of that study's levels are settled.", "These further numbers aren't settled. By HSE06's own states, at +2, 0, −1 and −2, (+2/−1) lies 0.91 eV above the valence-band top, and (−1/−2) lies 0.91 eV above the valence-band top."]}, "run_times": {"this_property": ["Our DFT code, r²SCAN single point (12 atoms, 64 k-points): 8 s on 4 vCPUs (AMD EPYC).", "Our DFT code, HSE06 single point with band energies (12 atoms, 36 k-points, bands at 2 k-points): 40 s on 16 vCPUs (AMD EPYC).", "Our DFT code, r²SCAN single point with band energies (12 atoms, 147 k-points, bands at 4 k-points): 11 s on 4 vCPUs (AMD EPYC).", "Our DFT code, r²SCAN DFPT Γ-point phonons, permittivity and Born charges with their ground state (12 atoms, 64 k-points, further k-points of its own for the field's response): 19 s on 16 vCPUs (AMD EPYC).", "pydefect, finite-size charge corrections, 35 runs: 2 to 4 s each on 4 vCPUs, summing to 85 s.", "Its runs, timed or not, include those on the perfect crystal, and the semilocal search for the defect's structures."]}}